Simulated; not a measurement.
{"formula": "Hf2TiAuN", "space_group": "P4/mmm", "property": "plasma frequency and Fermi velocity", "method": {"name": "r²SCAN", "program": "The DFT code and BoltzTraP2 26.3.1", "known_error": "In our tests on 28 metals, its plasma frequencies missed the measured ones by 13% in the median and were mostly too high, most of all in the magnets Fe and FeSn, at 1.7 and 2.6 times the measured."}, "notes": ["BoltzTraP2 interpolated the bands from 567 irreducible k-points. The sums over the Fermi surface are at 300 K, without spin–orbit coupling, averaged over magnetic domains. The plasma frequency is Drude's, unscreened. All electrons are taken to have one mean free path λ, which isn't calculated. Correlations that make electrons heavier are left out.", "These are the figures of the magnetic order that is given, and can change much with that order.", "The remaining notes are on the crystal's structure and ground state.", "r²SCAN can give a metal moments that are too large, or that the real one lacks, and can choose the wrong order."], "values": {"plasma_frequency_eV": 3.06, "rms_fermi_velocity_1e5_m_per_s": 3.81, "resistivity_times_mean_free_path_1e-16_ohm_m2": 23.1, "lowest_plasma_frequency_eV": 3.03, "highest_plasma_frequency_eV": 3.11, "resistivity_times_mean_free_path_along_best_axis_1e-16_ohm_m2": 19.5, "resistivity_times_mean_free_path_along_worst_axis_1e-16_ohm_m2": 25.5}, "structure": {"cell": {"a": 4.413, "c": 4.091}, "sites": [["Hf", "2e", 0, 0.5, 0.5], ["Ti", "1a", 0, 0, 0], ["Au", "1c", 0.5, 0.5, 0], ["N", "1b", 0, 0, 0.5]], "relaxed_in": "r²SCAN", "starting_structure": "a calculated one from the Alexandria database"}, "ground_state": {"method": "r²SCAN", "program": "dft", "energy_above_hull_meV_per_atom": 42, "magnetic_order": "antiferromagnetic"}, "notes_on_the_results": {"notes": ["The plasma frequency is 3.03 eV in the ab plane and 3.11 along c, with a root mean square of 3.06. On their own k-mesh, these sums have 0.39 states per eV and atom at the Fermi level.", "The resistivity times λ is 25.5 × 10⁻¹⁶ Ω m² in the ab plane and 19.5 along c, with a harmonic mean of 23.1."]}, "run_times": {"this_property": ["r²SCAN single point with band energies, 5 runs (10 atoms, 512 k-points, spin-polarised): from 26 s (bands at 92 k-points) to 53 s (bands at 320 k-points) on 16 vCPUs (AMD EPYC), summing to 3.4 min.", "BoltzTraP2, band interpolation and Boltzmann transport, 3 runs (10 atoms, 10 bands): from 6 s (92 irreducible k-points) to 7 s (567 irreducible k-points) on 4 vCPUs (Intel Xeon), summing to 20 s.", "Together these used 56 vCPU-minutes."]}}